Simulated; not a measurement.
{"formula": "RbSe6", "space_group": "C2/c", "property": "relaxed structure and formation energy", "method": {"name": "r²SCAN+rVV10", "program": "dft"}, "notes": ["A learned potential took the relaxation's first steps, and DFT finished it. No distortion of lower symmetry was looked for, except any that an order of spins or orbitals brings, so the crystal may be unstable against one.", "The hull is built from a list of measured and predicted phases of these elements, in the same method. Most of those were relaxed by a learned potential and then loosely by DFT, which in a few left the potential's cell as it was.", "The states at the Fermi level are averaged over about 0.1 eV.", "A label such as Se1 counts that element's sites, in the structure's order.", "The formation energy is relative to bcc Rb and trigonal Se.", "Our list of phases has no other structure of this formula, so none was compared."], "structure": {"cell": {"a": 10.562, "b": 7.043, "c": 11.193, "beta": 105.19}, "sites": [["Rb", "4e", 0, 0.1768, 0.25], ["Se", "8f", 0.0973, 0.198, 0.5844], ["Se", "8f", 0.1898, 0.5025, 0.6115], ["Se", "8f", 0.2274, 0.4811, 0.8737]], "relaxed_in": "r²SCAN+rVV10", "before_relaxation": {"source": "a guess, made by putting other elements into another crystal's structure, and relaxing or resizing it with learned potentials", "space_group": "C2/c", "cell": {"a": 11.031, "b": 7.135, "c": 11.163, "beta": 105.51}, "sites": [["Rb", "4e", 0, 0.1889, 0.25], ["Se", "8f", 0.0997, 0.1957, 0.5838], ["Se", "8f", 0.1894, 0.4961, 0.6105], ["Se", "8f", 0.2334, 0.4807, 0.8784]]}}, "values": {"formation_energy_eV_per_atom": -0.334, "energy_above_hull_meV_per_atom": 20, "cohesive_energy_eV_per_atom": 2.77, "band_gap_eV": 0.0, "states_at_fermi_level_per_eV_per_atom": 0.12, "unenhanced_sommerfeld_coefficient_mJ_per_K2_per_mol_of_atoms": 0.28, "density_g_per_cm3": 4.62, "volume_Å3_per_atom": 28.7, "magnetic_order": "none", "dimensions_of_bonding": 3, "is_polar": false, "nearest_neighbours_Å": {"Se–Se": 2.34, "Rb–Se": 3.43}, "neighbours": {"Rb": "12 Se at 3.43 to 3.68 Å [2 more Se at 4.26 Å]", "Se1": "2 Se at 2.34 and 2.35 Å (107° apart) and 2 Rb at 3.53 and 3.62 Å", "Se2": "3 Se (1 at 2.34, 1 at 2.79 and 1 at 2.86 Å) and 2 Rb at 3.47 and 3.63 Å", "Se3": "3 Se (1 at 2.35, 1 at 2.79 and 1 at 2.86 Å) and 2 Rb at 3.43 and 3.68 Å"}, "lowest_mixture_of_other_formulas": [{"formula": "Rb2Se5", "space_group": "P2_12_12_1", "share_of_atoms": 0.5, "formation_energy_eV_per_atom": -0.71, "structure_is_from": "the Materials Project"}, {"formula": "Se", "share_of_atoms": 0.5}], "energy_above_that_mixture_meV_per_atom": 20}, "notes_on_the_results": {"notes": ["The relaxed crystal is itself among the listed phases, one built by analogy with a form of RbTe₆.", "No moments survive from a start with parallel spins.", "Its electrons could fill whole bands, but these overlap the next by at least 1.98 eV."], "on_the_method": {"known_error": "On compounds with a large volume per atom in our tests, it missed measured formation enthalpies by 0.06 eV per atom and volumes by 1.7% on average. Its competing phases and elements may have used any of our builds. Put on one zero, their energies agreed within 0.13 meV per atom in nine of ten, but about one magnetic run in fifty ended in another state."}}, "run_times": {"relaxation_and_ground_state": ["The learned potential PET-MAD, first guess at the structure, which DFT may not use (14 atoms): 11 s on 4 vCPUs (Intel Xeon).", "r²SCAN+rVV10 single point (14 atoms, 24 k-points, spin-polarised): 11 s on 4 vCPUs (AMD EPYC).", "r²SCAN+rVV10 single point, 3 runs (14 atoms): from 5 s (96 k-points, light settings) to 19 s (256 k-points) on 16 vCPUs, summing to 38 s.", "r²SCAN+rVV10 relaxation (14 atoms, 96 k-points, 8 steps): 15 s on 16 vCPUs (AMD EPYC).", "r²SCAN+rVV10 single point with band energies (14 atoms, 108 k-points, bands at 202 k-points): 29 s on 16 vCPUs (Intel Xeon).", "Together these used 23 vCPU-minutes."]}}